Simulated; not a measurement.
{"formula": "Co2Ni4Ga2C", "space_group": "P4/mmm", "property": "altermagnetism and spin splitting", "method": {"name": "r²SCAN", "program": "dft", "known_error": "Its classing of a given order agreed with a second analysis for all 137 antiferromagnets in our tests, so it is as sure as the calculated order and structure."}, "notes": ["In the calculated order, spins are opposed in half of the Co–Co pairs at 2.60 Å and in all at 3.67 Å. The real crystal's pattern can be another.", "The remaining notes are on the crystal's structure and ground state.", "r²SCAN puts the magnetic metals Cr, Fe and Co too low in energy beside many of their compounds, so one that has been made can seem unstable, most of all where that element is among its competing phases.", "r²SCAN can give a metal moments that are too large, or that the real one lacks, and can choose the wrong order."], "structure": {"cell": {"a": 3.674, "c": 7.075}, "sites": [["Co", "2e", 0, 0.5, 0.5], ["Ni", "2f", 0, 0.5, 0], ["Ni", "2g", 0, 0, 0.237], ["Ga", "2h", 0.5, 0.5, 0.2382], ["C", "1b", 0, 0, 0.5]], "relaxed_in": "r²SCAN", "starting_structure": "a calculated one, made by putting other elements into a structure from the Materials Project or the Crystallography Open Database and relaxing it with the learned potential PET-OMat"}, "values": {"is_altermagnet": false, "largest_spin_moment_within_a_sphere_μB": 0.57}, "ground_state": {"method": "r²SCAN", "program": "dft", "energy_above_hull_meV_per_atom": 76, "magnetic_order": "antiferromagnetic"}, "notes_on_the_results": {"notes": ["It isn't an altermagnet, since a translation takes one spin's atoms to the other's, which makes the two spins' bands the same at every k-point. None of the orders that were searched is one."]}}